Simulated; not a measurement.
{"formula": "CrIrTe4", "space_group": "C2/m", "property": "magnetic moments under pressure", "method": {"name": "r²SCAN+rVV10, from cells of slightly less and more volume with the shape and atoms relaxed, at 0 K", "program": "dft", "known_error": "In our tests of r²SCAN on three strongly magnetic metals, the net moment's fall with pressure was within 12% of the measured one in two of them, but three times too small in YFe₂, and in 29 crystals whose d ln m/d ln V was 1 or more, another meta-GGA found no magnetic order in half, and typically differed by a factor of two in the rest."}, "notes": ["Its molecules, chains or layers are only weakly bound to one another, so the modulus, and any slope per GPa, is rough.", "The values leave out spin–orbit coupling.", "The remaining notes are on the crystal's structure and ground state.", "r²SCAN+rVV10 can give a metal moments that are too large, or that the real one lacks, and can choose the wrong order."], "values": {"log_moment_slope_with_log_volume": 0.22, "hydrostatic_bulk_modulus_GPa": 44.3}, "structure": {"cell": {"a": 13.281, "b": 3.938, "c": 6.677, "beta": 120.06}, "sites": [["Cr", "2a", 0, 0, 0], ["Ir", "2d", 0, 0.5, 0.5], ["Te", "4i", 0.126, 0, 0.4677], ["Te", "4i", 0.3713, 0, 0.0385]], "relaxed_in": "r²SCAN+rVV10", "starting_structure": "a calculated one from the Alexandria database"}, "ground_state": {"method": "r²SCAN+rVV10", "program": "dft", "energy_above_hull_meV_per_atom": 66, "magnetic_order": "antiferromagnetic"}, "notes_on_the_results": {"notes": ["With 2% less and more volume (steps of 0.02 in ln V), and the shape and atoms relaxed, in the same magnetic order, the pressure changes by +0.97 and −0.81 GPa, which is a bulk modulus of 44.3 GPa. Each 1% of volume changes a by 0.64%, b by 0.09% and c by 0.21%, and the angles too.", "The integral of the spin density's size, which is 0.67 μB per atom, changes by −0.45% when squeezed and by +0.45% when stretched, so d ln m/d ln V is 0.22."]}, "run_times": {"this_property": ["r²SCAN+rVV10 relaxation in a fixed cell, 9 runs (12 atoms, 324 k-points, spin-polarised): from 29 s (1 step) to 60 s (4 steps) on 16 vCPUs (AMD EPYC), summing to 6.4 min."]}}